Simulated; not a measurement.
{"title": "CH₂ leaving (*C)CH₃, on diamond(100)-(2×1), with one H on each dimer atom (after 2 H₂)", "sort": "elimination of a divalent product", "process": "chemical etching, by neutral molecules or atoms in a vacuum, with no ions, light or solvent", "equation": "(*C)CH₃ → *CH + CH₂(g)", "notation": "A star marks an atom that is bound to the rest of the solid, a dot a dangling bond, and (g) one molecule or atom in the gas.", "surface": "diamond(100)-(2×1), with one H on each dimer atom. The surface had already been through (*C)₂(*CH)CH + H₂(g) → (*C)₂CH₂ + *CH₂. Then came (*C)₂CH₂ + H₂(g) → (*C)CH₃ + *CH. Each earlier step gave the lowest such product that a search found, whatever its barrier.", "series": [{"series": "A surface atom hands back one end group and leaves with two (the atom's end groups: H₃; the atom's bonds to the solid: 1; the earlier steps: 2 × H₂; the group that moves: H)", "what_changes": "the surface and its site", "here": "diamond(100)-(2×1), with one H on each dimer atom; site 1; (*C)CH₃"}], "method": {"slab": "The slab was cut from the bulk crystal, with 8 atomic layers and a back of H-ended dimers. The lowest 3 layers and their H are held. For this record DFT relaxed all but the 64 held atoms of the slab's 164 (C₁₂₈H₃₆), in a periodic cell of 10.06 by 10.06 Å at 90° (1.01 nm²) that is 22.5 Å high. The cell's sides and the held atoms' places were set beforehand, with our DFT code, another plane-wave PAW code.", "dft": "Plane-wave PAW DFT in VASP 6.6.1, with a cutoff of 500 eV, a 2×2 mesh of k-points shifted from Γ by 0.5 and 0.5 of a step, Gaussian smearing of 0.01 eV and a dipole correction. Each gas is one molecule in a box, at the same cutoff. The PAW datasets are VASP's C_GW_new and H_GW, whose projectors are applied in real space on slabs. Structures were converged on r²SCAN+rVV10's own forces, to 0.03 eV/Å unless a doubt says otherwise, by our optimiser, in which a learned potential only chooses the next point. Each energy is then a single point from a fresh start, with its total moment held at a whole number. Where a closed shell on a slab had orbitals that polarise easily, or a narrow gap, a start with opposed moments was tried too, and a triplet if that won, if the gap was narrow or, in r²SCAN+rVV10, if one atom had filled and empty levels close together. A molecule with a small gap was tried at other total moments. Other methods began from r²SCAN+rVV10's moments, and on a slab kept an open shell's total. The lowest state is given, and that search can miss a lower one. The values in HSE06-D3(BJ), rev-vdW-DF2 and RPBE are such single points on r²SCAN+rVV10's structures, and not those methods' own minima or saddles. RPBE has no dispersion term, so can put a state that dispersion binds, as it does a large adsorbed molecule, far too high. Short launches in RPBE start each run, seed its spins, and print the charges of r²SCAN+rVV10's orbitals, which they then hold still. Their energies and forces, of which VASP can warn, aren't used. HSE06's exact exchange is on VASP's coarser grid (PRECFOCK = Fast), which by an estimate puts about 1% of such cases off by 0.02 to 0.05 eV, or over 10% of a small value.", "search": "Paths were searched with the potential PET-MAD (PET-MAD-S 1.6, learned from r²SCAN without spin), with D3(BJ) added. From 3 choices of reacting atoms it relaxed 240 poses with the bonds half made, tried to climb from 18 of them to saddles, and drove the bonds from 78 other starts, and found 0 paths. A path, or another reaction altogether, may exist. Beside those counts, a second search from 29 new starts, with another learned potential, offered DFT no further path. The lowest product was also sought by a second search, from new starts.", "zero_point_terms": "They are harmonic, from the vibrations of 9 atoms at and around the reacting bonds, with all the others held. DFT's are from central differences of 0.03 Å, which soften the turning of an X–H, so that a free H₂'s or HF's reads up to about 200i cm⁻¹. "}, "known_errors": ["Against seven measured activation energies of eliminations from silanes, halodisilanes and germanes in the gas, r²SCAN+rVV10 with zero-point terms was off by 0.18 eV on average (8%), and missed our mark on the changes between like reactions (0.28 eV off, or about 100% of their mean size). On those molecules ωB97M-V (7%) and CCSD(T) (5%) met our marks. Taking SiF₂, SiCl₂, GeCl₂ or GeBr₂ out of a whole dimer on a perfect (100) terrace needed about twice the energy that their measured desorption temperatures imply (2.1 eV or 93% more, for an assumed prefactor of 10¹⁴ per second), which missed our mark, so a real face probably loses them by another route. These checks, and any counts of repeated searches, are from calculations in our DFT code, another code. The quickest 26 of 28 steps that were searched afresh in both codes had the same sort of outcome, though in one a search found only a part of the path. Their r²SCAN+rVV10 barriers and other energies differed by a mean 0.018 eV (under 2%), and by at most 0.05 eV but for two reaction energies (0.13 and 0.28 eV), whose searches probably found different products. The other 2 weren't compared.", "In a random 44 steps with a whole barrier, a harder search from another seed moved that by a mean 0.04 eV (3%), and lowered no highest saddle by over 0.05 eV, but in two it found only a barrier 0.3 or 0.5 eV (5 or 48%) higher. Of eight with a partial or stray path, it lowered one by 1.05 eV (75% of those barriers' mean). Of 11 with no barrier, it gave a saddle in one. ", "Energies are electronic ones, extrapolated to no smearing, with no zero-point, thermal or entropy terms and no spin–orbit coupling. They hold for this slab and coverage, and the slab's size wasn't varied for this case.", "A surface that earlier steps prepared may not be in its lowest form. ", "An earlier step can leave the site far uphill, by up to 4 eV on diamond and SiC and about 1 eV on H-ended (110) faces of Si and Ge. The next step can relieve that strain, which may then be half or more of its reaction energy.", "The earlier steps leave the group in a pit, where its neighbours' new atoms can press on it, and its leaving relieves that strain. "], "reacting_bonds": {"mechanism_searched": "The reacting C atom hands H to the C atom below it, and leaves.", "where_the_product's_search_began": "directly", "bonds_to_form": ["C102–H145"], "bonds_to_break": ["C113–H145", "C113–C102"]}, "outcome": "No path for this step was found, so the barrier is unknown. The search ended thus: “The search with the potential found no path.” The product is the lowest that a separate search with the potential found, relaxed by DFT.", "values": [{"quantity": "barrier", "definition": "No path was found.", "eV": null}, {"quantity": "reaction energy", "definition": "The energy of the products apart less that of the surface before the step. It's negative where the step releases energy. The surface after is the lowest of 2 relaxed forms.", "eV": {"r²SCAN+rVV10": 2.35, "HSE06-D3(BJ)": 2.53, "rev-vdW-DF2": 2.62, "RPBE": 1.8}, "agreement": "The slab's 3 methods with dispersion agree on the sign, and span 0.27 eV, or 11% of r²SCAN+rVV10's value. RPBE, without dispersion, has the same sign as r²SCAN+rVV10.", "zero_point_term_to_add_eV": {"r²SCAN+rVV10": -0.28}}], "states": {"about": "All of these are r²SCAN+rVV10's, unless a key names another method. An atom's number is its place in the cell, and a bonded neighbour is any atom within about 1.3 times the sum of the covalent radii, which at a saddle can be a mere contact. Energies count from the surface before the step, with any arriving gas far away. Stiff vibrations are the harmonic ones above 1300 cm⁻¹, of the atoms around the reacting bonds alone. An atom's moment is that within its Voronoi cell. A slab's gap and edges are those of the whole thin slab at its k-points, surface states and underside included, so they aren't the material's own. Those points omit Γ, so they can overstate even the slab's gap, and serve only to compare states. Where a molecule has no bound empty level, its LUMO is a state of its box. The dipole is the whole cell's, and is positive where its positive end is on top. Bader's charges are from VASP's smooth valence density, in basins that critic2 found, and in tests lay up to 0.23 e from those of our DFT code (about 6% of Si's, and 10% of H's). ", "in_order": [{"state": "the surface before the step", "is": "a minimum", "energy_eV": 0.0, "lengths_Å": {"C102–H145": 2.15, "C113–H145": 1.09, "C113–C102": 1.62}, "stiff_vibrations_per_cm": [1401, 1414, 1520, 1550, 3058, 3070, 3136, 3152], "bonded_neighbours_Å": {"C102": "C117 1.52, C86 1.58, C113 1.62, C85 1.64", "C113": "H145 1.09, H163 1.09, H161 1.09, C102 1.62", "H145": "C113 1.09"}, "bader_charges_e": {"C102": -0.03, "C113": 0.11, "H145": -0.04}, "gap_eV": {"r²SCAN+rVV10": 4.22, "HSE06-D3(BJ)": 4.51}, "band_edges_from_the_vacuum_eV": {"r²SCAN+rVV10": {"highest_filled": -4.52, "lowest_empty": -0.3}, "HSE06-D3(BJ)": {"highest_filled": -4.98, "lowest_empty": -0.47}}, "dipole_e_Å": 0.04}, {"state": "the surface after the step", "is": "a minimum", "lengths_Å": {"C102–H145": 1.06}, "stiff_vibrations_per_cm": [1415, 3026, 3347], "bonded_neighbours_Å": {"C102": "H145 1.06, C117 1.51, C85 1.53, C86 1.54", "H145": "C102 1.06"}, "bader_charges_e": {"C102": 0.06, "H145": -0.06}, "gap_eV": {"r²SCAN+rVV10": 4.24, "HSE06-D3(BJ)": 4.54}, "band_edges_from_the_vacuum_eV": {"r²SCAN+rVV10": {"highest_filled": -4.56, "lowest_empty": -0.32}, "HSE06-D3(BJ)": {"highest_filled": -5.03, "lowest_empty": -0.49}}, "dipole_e_Å": 0.03}, {"state": "the leaving gas", "is": "a molecule of CH₂", "stiff_vibrations_per_cm": [3126, 3361], "bonded_neighbours_Å": {"C113": "H161 1.08, H163 1.08"}, "bader_charges_e": {"C113": -0.23}, "moments_muB": {"molecule": 2.0, "C113": 1.65, "H161": 0.17, "H163": 0.17}, "homo_lumo_gap_eV": {"r²SCAN+rVV10": 3.82, "HSE06-D3(BJ)": 4.46}}]}, "structures": {"about": "Positions in Å of the reacting groups and the atoms that hold them, with the vacuum along +z. The minima and saddles are r²SCAN+rVV10's. The slab is periodic in its plane, so two bonded atoms may be printed a cell apart.", "the surface before the step": "C85 8.75 7.62 11.45; C86 8.84 10.10 11.53; C102 8.92 8.86 12.51; C113 8.30 9.18 13.97; C117 10.22 8.35 13.12; H145 8.94 9.98 14.35; H161 8.47 8.34 14.64; H163 7.28 9.52 14.12", "the surface after the step": "C85 8.78 7.60 11.37; C86 8.84 10.08 11.47; C102 8.93 8.80 12.31; C117 10.14 8.38 13.11; H145 8.19 8.83 13.07"}, "run_times": ["search for the lowest product with the learned potential PET-MAD and D3(BJ), 3 runs (162 to 164 atoms): 167 to 496 s each on 16 vCPUs (AMD EPYC, Intel Xeon).", "r²SCAN+rVV10 relaxation in VASP, with the learned potential PET-MAD choosing the steps, 8 runs (160 to 164 atoms): 336 to 704 s each on 32 vCPUs (AMD EPYC, Intel Xeon).", "r²SCAN+rVV10 single point in VASP, after a rough start in RPBE, 8 runs (160 to 164 atoms): 244 to 471 s each on 32 vCPUs (AMD EPYC).", "r²SCAN+rVV10 relaxation of a molecule in VASP, with the learned potential PET-MAD choosing the steps, 2 runs (2 to 3 atoms): 75 to 1,503 s each on 8 vCPUs (AMD EPYC, Intel Xeon).", "r²SCAN+rVV10 single point of a molecule in VASP, after a rough start in RPBE, 2 runs (2 to 3 atoms): 89 to 635 s each on 8 vCPUs (AMD EPYC, Intel Xeon).", "relaxations with the learned potential PET-MAD and D3(BJ) (164 atoms): 435 s on 8 vCPUs (AMD EPYC).", "search for the step's paths with the learned potential PET-MAD and D3(BJ), 2 runs (164 atoms): 3,533 to 8,592 s each on 16 vCPUs (AMD EPYC).", "starts for a second search with the learned potential PET-MAD and D3(BJ), 2 runs (164 atoms): 372 to 374 s each on 8 vCPUs (AMD EPYC).", "searches for saddles and their ends with a learned potential, and not DFT, 2 runs (164 atoms): 22 to 37 s each on one shared H100.", "first guesses at the step's saddles with the learned potential PET-MAD and D3(BJ) (164 atoms): 552 s on 16 vCPUs (AMD EPYC).", "relaxations with a learned potential, and not DFT (161 atoms): 9 s on one shared H100.", "checks of the proposed structures with the learned potential PET-MAD and D3(BJ) (164 atoms): 35 s on 8 vCPUs (AMD EPYC).", "rev-vdW-DF2 single point of a molecule in VASP, after a rough start in RPBE (3 atoms): 174 s on 8 vCPUs (Intel Xeon).", "RPBE single point of a molecule in VASP, after a rough start in RPBE (3 atoms): 161 s on 8 vCPUs (Intel Xeon).", "HSE06-D3(BJ) single point of a molecule in VASP, after a rough start in RPBE (3 atoms): 122 s on 8 vCPUs (Intel Xeon).", "rev-vdW-DF2 single point in VASP, after a rough start in RPBE, 2 runs (161 to 164 atoms): 294 to 379 s each on 16 vCPUs (AMD EPYC).", "RPBE single point in VASP, after a rough start in RPBE, 2 runs (161 to 164 atoms): 301 to 317 s each on 16 vCPUs (AMD EPYC).", "HSE06-D3(BJ) single point in VASP, after a rough start in RPBE, 2 runs (161 to 164 atoms): 1,216 to 2,091 s each on 32 vCPUs (AMD EPYC).", "r²SCAN+rVV10 force constants by finite differences in VASP, 2 runs (161 to 164 atoms): 3,769 to 6,545 s each on 32 vCPUs (AMD EPYC).", "r²SCAN+rVV10 force constants by finite differences in VASP (3 atoms): 1,134 s on 8 vCPUs (Intel Xeon)."]}